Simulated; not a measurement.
{"material": "amorphous Y₇₉Al₁₆La₅ oxide", "family": "amorphous high-κ oxides", "design": {"base": "Y", "second": "Al", "second_percent": 16, "third": "La", "third_percent": 5, "fourth": null, "fourth_percent": 0, "nitrogen": 0}, "nominal_atomic_percent": {"Al": 6.4, "La": 2.0, "O": 60.0, "Y": 31.6}, "method": "One cell of this glass, which learned potentials quenched from the melt and DFT then relaxed. One cell's values scatter about the glass's. Springs kept the hot anions from pairing. So fast a quench leaves more disorder than a real glass has, and the composition may really crystallise or unmix. VASP then calculated the cells in r²SCAN+rVV10 at one k-point, without spin. A learned potential proposes how the ions follow a strain or a field, and directions in which it slides are pinned. That can leave one cell's modulus a fifth too high. The moduli are Voigt's averages, an upper bound. Neighbours are counted within 1.32 times the cation's usual distance to its three nearest anions, and their means are over the cations. The mean bond length averages each kind of bond's median. The formation energy is from the elements' crystals and molecules, with no correction. The electrons' responses are plain r²SCAN's. The spectrum is of independent electrons on a finer mesh, with the empty bands raised by HSE06's shift. Tauc's line is fitted where α is 30,000 to 200,000 per cm, and no gap is given where it ends well below the cells' lowest transitions. The index is at 633 nm, from ε∞ in a finite field, with that spectrum's dispersion.", "check_against_measurements": {"summary": "Against measurements on dense films and bulk glasses of oxides and oxynitrides, this method's mean error, and its root-mean-square error in a change, were: density 1% low and 5% (45 cases); Young's modulus 18% low and 21% (29 cases); index 1% high and 3% (34 cases); dielectric constant κ 3% low and 37% (76 cases); Tauc gap 13% low and 23% (31 cases, and 1 with no value). Over amorphous materials of all sorts, they were 1% high and 2% for 50 bond lengths, and 1% high and 13% for 53 coordination numbers. No formation energy or thermal conductivity was compared.", "properties": {"density": {"bar": "met", "least_change_taken_as_resolved": "12%"}, "Young's modulus": {"bar": "missed, with an error in a change of 21% (23% among films), against a bar of 11% and 64% for predicting no change", "least_change_taken_as_resolved": "26%"}, "refractive index": {"bar": "missed, with an error in a change of 4.1% among films, against a bar of 3.5% and 19% for predicting no change", "least_change_taken_as_resolved": "7%"}, "dielectric constant κ": {"bar": "missed, with an error in a change of 37% (45% among films), against a bar of 15% and 90% for predicting no change", "least_change_taken_as_resolved": "57%"}, "Tauc gap": {"bar": "missed, with an error in a change of 23%, against a bar of 9% and 39% for predicting no change", "least_change_taken_as_resolved": "26%"}, "mean bond length": {"bar": "missed, with an error in a change of 2.7% among films, against a bar of 2% and 22% for predicting no change", "least_change_taken_as_resolved": "4%"}, "mean coordination number": {"bar": "missed, with an error in a change of 13% (15% among films), against a bar of 10% and 69% for predicting no change", "least_change_taken_as_resolved": "17%"}}}, "atoms_in_the_cell": {"Al": 6, "La": 2, "O": 60, "Y": 32}, "density_g_per_cm3": 4.978, "youngs_modulus_gpa": 93.717, "mean_coordination": 5.775, "mean_bond_length_angstrom": 2.24, "formation_energy_ev_per_atom": -3.73, "bulk_modulus_gpa": 103.147, "shear_modulus_gpa": 34.747, "failures": [], "structure_from_the_learned_potential": {"cubic_cell_side_angstrom": 11.227, "positions_angstrom": {"Al": [[7.07, 6.482, 8.316], [0.133, 4.957, 0.954], [8.382, 11.152, 4.31], [10.622, 7.924, 0.352], [5.583, 10.944, 4.243], [2.369, 6.844, 1.022]], "La": [[1.747, 2.306, 0.903], [6.611, 0.143, 7.858]], "O": [[4.727, 4.226, 8.226], [6.828, 4.41, 11.189], [3.025, 6.594, 8.819], [7.981, 7.868, 7.708], [2.405, 2.933, 5.238], [3.676, 2.98, 2.306], [9.217, 11.006, 8.087], [8.57, 10.351, 2.766], [3.691, 2.794, 10.724], [1.231, 0.764, 2.764], [3.257, 5.533, 0.274], [0.697, 4.131, 10.712], [9.199, 7.853, 1.499], [10.906, 3.28, 4.963], [6.24, 6.114, 6.823], [8.821, 10.241, 10.839], [5.682, 10.073, 10.595], [6.936, 0.853, 4.261], [10.657, 6.533, 4.467], [6.206, 1.932, 1.312], [8.251, 5.168, 8.371], [2.598, 6.727, 2.775], [2.256, 8.13, 6.486], [5.095, 7.222, 4.832], [9.788, 0.837, 4.86], [10.533, 2.974, 7.756], [6.366, 6.898, 9.837], [0.747, 0.72, 10.198], [10.567, 8.39, 7.24], [0.026, 5.757, 7.785], [7.014, 2.253, 7.084], [5.561, 10.244, 5.806], [8.807, 2.861, 10.052], [2.345, 5.667, 5.527], [2.514, 9.819, 8.822], [5.456, 10.021, 2.74], [3.144, 8.333, 0.475], [9.609, 4.815, 1.219], [3.06, 9.216, 4.093], [11.103, 9.434, 4.248], [7.957, 7.109, 4.718], [8.675, 4.637, 5.52], [2.226, 3.068, 7.954], [4.917, 8.491, 7.651], [5.128, 5.395, 2.752], [0.108, 8.655, 10.002], [3.037, 0.203, 0.659], [9.503, 6.936, 10.325], [7.693, 3.765, 3.132], [4.998, 3.862, 4.981], [0.62, 6.646, 0.756], [4.054, 0.714, 7.575], [8.366, 9.767, 5.381], [6.364, 7.738, 1.327], [1.22, 0.137, 6.461], [4.245, 0.844, 4.161], [0.84, 4.203, 2.38], [9.914, 1.469, 1.048], [6.353, 1.473, 9.553], [0.281, 9.326, 1.225]], "Y": [[5.674, 2.48, 3.383], [6.769, 3.507, 9.006], [4.174, 2.743, 6.669], [10.459, 10.275, 6.263], [1.177, 7.705, 8.3], [1.473, 7.707, 4.506], [4.038, 6.487, 6.807], [6.618, 8.336, 5.998], [0.916, 1.512, 4.739], [3.463, 9.908, 6.571], [10.133, 4.501, 9.324], [3.139, 10.831, 2.756], [9.307, 8.9, 9.121], [10.586, 10.963, 2.161], [4.867, 4.257, 0.906], [0.967, 4.182, 6.526], [1.711, 9.952, 10.868], [9.911, 4.613, 3.597], [4.627, 8.257, 9.871], [9.357, 8.268, 3.612], [7.177, 9.697, 1.051], [6.6, 5.343, 4.621], [3.037, 4.588, 3.702], [8.221, 2.949, 1.035], [9.454, 6.475, 6.503], [7.809, 6.377, 0.378], [9.763, 0.903, 10.045], [1.952, 0.914, 8.361], [4.961, 0.936, 11.064], [2.896, 4.492, 9.519], [4.684, 7.717, 2.804], [9.052, 2.648, 6.246]]}}, "structure_relaxed_by_dft": {"cubic_cell_side_angstrom": 11.229, "positions_angstrom": {"Al": [[7.077, 6.495, 8.319], [0.125, 4.956, 0.951], [8.38, 11.15, 4.309], [10.623, 7.926, 0.347], [5.579, 10.945, 4.248], [2.363, 6.843, 1.03]], "La": [[1.74, 2.303, 0.902], [6.586, 0.124, 7.89]], "O": [[4.717, 4.244, 8.223], [6.828, 4.406, 11.18], [3.036, 6.614, 8.84], [7.988, 7.874, 7.705], [2.394, 2.924, 5.237], [3.67, 2.974, 2.303], [9.206, 11.009, 8.087], [8.572, 10.352, 2.762], [3.685, 2.792, 10.711], [1.227, 0.75, 2.754], [3.245, 5.525, 0.285], [0.686, 4.127, 10.709], [9.202, 7.861, 1.497], [10.892, 3.274, 4.946], [6.25, 6.12, 6.828], [8.834, 10.251, 10.856], [5.689, 10.084, 10.581], [6.934, 0.849, 4.262], [10.667, 6.532, 4.486], [6.205, 1.936, 1.313], [8.254, 5.178, 8.38], [2.599, 6.73, 2.782], [2.276, 8.12, 6.498], [5.091, 7.221, 4.841], [9.788, 0.83, 4.856], [10.524, 2.97, 7.736], [6.368, 6.914, 9.837], [0.749, 0.707, 10.201], [10.572, 8.391, 7.244], [0.041, 5.758, 7.788], [6.985, 2.253, 7.078], [5.569, 10.253, 5.814], [8.813, 2.873, 10.048], [2.354, 5.658, 5.542], [2.529, 9.814, 8.83], [5.463, 10.014, 2.747], [3.143, 8.335, 0.492], [9.602, 4.824, 1.225], [3.069, 9.226, 4.116], [11.116, 9.438, 4.254], [7.964, 7.102, 4.706], [8.679, 4.64, 5.531], [2.226, 3.075, 7.945], [4.933, 8.507, 7.657], [5.135, 5.386, 2.747], [0.106, 8.671, 10.001], [3.046, 0.201, 0.654], [9.507, 6.95, 10.327], [7.691, 3.759, 3.138], [4.987, 3.863, 4.979], [0.619, 6.642, 0.746], [4.062, 0.716, 7.61], [8.379, 9.758, 5.372], [6.372, 7.736, 1.335], [1.218, 0.144, 6.473], [4.237, 0.836, 4.159], [0.839, 4.199, 2.375], [9.935, 1.492, 1.037], [6.389, 1.49, 9.588], [0.292, 9.318, 1.224]], "Y": [[5.672, 2.478, 3.385], [6.775, 3.518, 8.996], [4.18, 2.748, 6.675], [10.458, 10.278, 6.261], [1.183, 7.709, 8.307], [1.483, 7.713, 4.517], [4.043, 6.486, 6.817], [6.624, 8.337, 5.995], [0.909, 1.505, 4.73], [3.467, 9.914, 6.583], [10.142, 4.498, 9.315], [3.138, 10.819, 2.75], [9.309, 8.911, 9.121], [10.577, 10.962, 2.134], [4.868, 4.255, 0.901], [0.955, 4.174, 6.509], [1.723, 9.948, 10.871], [9.9, 4.622, 3.595], [4.619, 8.261, 9.866], [9.371, 8.267, 3.613], [7.173, 9.698, 1.056], [6.599, 5.341, 4.636], [3.034, 4.586, 3.701], [8.221, 2.953, 1.03], [9.464, 6.481, 6.509], [7.807, 6.376, 0.372], [9.761, 0.914, 10.037], [1.952, 0.929, 8.373], [4.966, 0.94, 11.061], [2.887, 4.502, 9.52], [4.688, 7.714, 2.804], [9.032, 2.635, 6.226]]}}, "run_times": ["melt and quench on the learned potential PET-MAD-S 1.6 (with VASP's single points, to correct its pressure), 6 runs (100 atoms): 5,866 to 11,012 s each on 4 vCPUs (AMD EPYC, Intel Xeon).", "r²SCAN+rVV10 relaxation in VASP, 6 runs (100 atoms): 335 to 935 s each on 16 vCPUs (AMD EPYC).", "r²SCAN response to a field in VASP, 4 runs (100 atoms): 2,368 to 3,980 s each on 16 vCPUs (AMD EPYC).", "r²SCAN+rVV10 force constants in VASP, 4 runs (100 atoms): 548 to 863 s each on 16 vCPUs (AMD EPYC).", "r²SCAN+rVV10 elastic constants in VASP, 6 runs (100 atoms): 775 to 1,600 s each on 16 vCPUs (AMD EPYC, Intel Xeon).", "HSE06 levels in VASP, 4 runs (100 atoms): 272 to 482 s each on 16 vCPUs (AMD EPYC, Intel Xeon).", "r²SCAN optical spectrum in VASP, 4 runs (100 atoms): 617 to 1,593 s each on 16 vCPUs (AMD EPYC, Intel Xeon)."]}